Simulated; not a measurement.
{"formula": "InAlSb2", "space_group": "P-4m2", "property": "effective masses", "method": {"name": "r²SCAN+rVV10 without spin–orbit coupling or phonons, as the bare bands' conductivity masses, averaged over each edge's carriers at 300 K", "program": "The DFT code and BoltzTraP2 26.3.1", "known_error": "In our tests against HSE06 with spin–orbit coupling, r²SCAN's mean masses were 8% off for the electrons of 12 semiconductors and 13% off for the holes of nine, which were mostly too light."}, "notes": ["A carrier's mass is the harmonic mean over directions.", "The distance to the next band is the least at one k-point, among the states within 0.1 eV of the edge.", "Spin–orbit coupling on its heavy atoms can change the masses markedly.", "Spin–orbit coupling splits a degenerate valence top, and can make the holes' density-of-states mass lighter.", "The remaining notes are on the crystal's structure and ground state.", "Without spin–orbit coupling, a narrow gap in r²SCAN+rVV10 of a compound of Sb, Te, Hg or Tl can be too wide as well as too narrow.", "With spin–orbit coupling a gap in r²SCAN+rVV10 is usually too narrow, so it needn't be nearer the real one than the gap without."], "caution": "Some of these results are doubtful; see the notes after them.", "values": {"electron_mass_mₑ": 0.15, "electron_masses_by_direction_mₑ": {"in the ab plane": 0.15, "along c": 0.15}, "electron_density_of_states_mass_mₑ": 0.28, "effective_density_of_conduction_states_at_300_K_per_cm3": 3.7e+18, "conduction_bottom_at": "R", "distance_to_the_next_conduction_band_eV": 0.3, "hole_mass_mₑ": 0.31, "hole_masses_by_direction_mₑ": {"in the ab plane": 0.28, "along c": 0.37}, "hole_density_of_states_mass_mₑ": 0.72, "effective_density_of_valence_states_at_300_K_per_cm3": 1.5e+19, "valence_top_at": "Γ", "distance_to_the_next_valence_band_eV": 0.0}, "structure": {"cell": {"a": 4.476, "c": 6.34}, "sites": [["In", "1a", 0, 0, 0], ["Al", "1c", 0.5, 0.5, 0.5], ["Sb", "2g", 0, 0.5, 0.2669]], "relaxed_in": "r²SCAN+rVV10", "starting_structure": "a calculated one from the Materials Project"}, "ground_state": {"method": "r²SCAN+rVV10", "program": "dft", "energy_above_hull_meV_per_atom": 8, "magnetic_order": "none"}, "notes_on_the_results": {"notes": ["Two bands meet at the valence top.", "HSE06 puts the conduction bottom at Γ, so the electrons' masses may differ from these.", "The remaining notes are on the crystal's structure and ground state.", "The crystal lies 8 meV per atom above another structure of this formula, one from Alexandria in space group I-42d."]}, "run_times": {"this_property": ["r²SCAN+rVV10 single point with band energies, 4 runs (4 atoms, 72 k-points): from 8 s (bands at 50 k-points) to 18 s (bands at 257 k-points) on 4 vCPUs (AMD EPYC), summing to 56 s.", "r²SCAN+rVV10 single point with band energies, 2 runs (4 atoms, 72 k-points, bands at 320 k-points): 7 to 9 s each on 16 vCPUs (AMD EPYC).", "BoltzTraP2, band interpolation and Boltzmann transport (4 atoms, 6 bands, 717 irreducible k-points): 24 s on 4 vCPUs (AMD EPYC).", "Together these used 9.6 vCPU-minutes."]}}